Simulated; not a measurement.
{"formula": "Y2RhAl3", "space_group": "P6_3/mmc", "property": "orbital make-up of the electronic states", "method": {"name": "r²SCAN, with Löwdin's projections of the states", "program": "our DFT code", "known_error": "In our tests on 61 crystals, our DFT code and VASP agreed within 0.05 eV on a centre and 1 point on a share nine times in ten, but another choice of orbitals often changes a share by 10 to 60% of itself, and typically moves a centre by 0.1 eV, or by 0.3 for an early metal's d and 0.7 for a metal's p."}, "notes": ["Our DFT code projects the states on free atoms' orbitals, made orthogonal by Löwdin's method, and our own script averages over energy, so counts and shares are approximate.", "A shell's centre is the mean energy of the middle 80% of its filled states, over all its element's atoms, and its marks are the means around their 10% and 90% points. Its count includes its share of the bonds, so a formally empty shell has one too.", "Energies are from the Fermi level, and states are counted down to −12 eV, or −17 for Y 4d and Al 3p. A shell may have gaps between its marks, so its centre is a mean and needn't be a level. Weight in a distant band can pull a mark far out, and the centre too.", "Densities of states are of both spins, and are converged to about 5%, except beside narrow peaks and in dips. Those at the Fermi level are averaged over about 0.1 eV, so beside a steep edge they take in its tail.", "The rest of the states lies in shells that aren't named, such as most elements' outer s, or in no orbital, as between the atoms. Most metals' empty p shells aren't projected on, so their neighbours' counts and shares take in part of that weight.", "The d shell of Y is wide enough to take in part of the neighbours' states, so its weight in the filled states and at the Fermi level can be too high."], "values": {"filled_shells": {"Y 4d": {"electrons_per_atom": 2.1, "centre_eV": -2.28, "lower_mark_eV": -5.6, "upper_mark_eV": -0.4}, "Rh 4d": {"electrons_per_atom": 8.4, "centre_eV": -2.78, "lower_mark_eV": -4.1, "upper_mark_eV": -1.5}, "Al 3p": {"electrons_per_atom": 2.3, "centre_eV": -3.02, "lower_mark_eV": -6.6, "upper_mark_eV": -0.7}}, "states_at_the_fermi_level_per_eV_per_atom": 0.54, "mean_states_per_eV_per_atom_in_ranges_from_the_fermi_level": {"−1.5 to 0 eV": 0.52, "−0.3 to 0 eV": 0.39, "0 to 0.3 eV": 0.78, "0 to 1.5 eV": 0.66}, "shares_at_the_fermi_level_percent": {"Y 4d": 51, "Al 3p": 20, "Rh 4d": 15, "the rest": 13}, "states_at_the_fermi_level_per_eV_per_atom_of_its_element": {"Y 4d": 0.82, "Rh 4d": 0.5, "Al 3p": 0.22}}, "structure": {"cell": {"a": 5.524, "c": 8.719}, "sites": [["Y", "4f", "1/3", "2/3", 0.0562], ["Rh", "2a", 0, 0, 0], ["Al", "6h", 0.8367, 0.6734, 0.25]], "relaxed_in": "r²SCAN", "starting_structure": "a calculated one from the Alexandria database"}, "ground_state": {"method": "r²SCAN", "program": "our DFT code", "energy_above_hull_meV_per_atom": 0, "magnetic_order": "none"}, "notes_on_the_results": {"notes": ["Within 1.5 eV of the Fermi level the density of states, per eV and atom and averaged over about 0.1 eV, is highest (1.05) at +0.40 eV. It stays above half of that from −0.03 to +0.97 eV. Within 1.5 eV of the Fermi level it is lowest (0.31) at −0.25 eV."]}, "run_times": {"this_property": ["Our DFT code, r²SCAN single point with density of states (12 atoms, 256 k-points, 1,568-point k-mesh for the density of states): 11 s on 16 vCPUs (AMD EPYC)."]}}